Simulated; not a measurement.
{"material": "amorphous Mg₂Nb₂O₇ on GaAs", "family": "amorphous insulators on silicon, germanium and other cubic channels", "design": {"channel": "GaAs", "host": "Nb", "guest": "Mg", "share": 0.5, "nitrogen": 0}, "what": "one periodic stack of amorphous Mg₂Nb₂O₇ and GaAs(001), with two interfaces", "formula": "Ga48Mg26Nb26As40O103", "method": "A stack is periodic, with two abrupt interfaces on GaAs(001), and has no native oxide, interlayer, hydrogen or fixed charge. Both of the channel's faces end in Ga. The insulator has just enough extra anions to take the electrons of the faces' cut bonds. The insulator was melted and quenched between the faces by the learned potential PET-MAD, with every mass set to 25 u, under restraints that keep the channel whole, its back bonds free of anions, the anions apart and the film unpolarised. Then r²SCAN relaxed it for up to about eight steps at one k-point, with the channel's inner planes held, and lined up the two sides by the potentials at their atoms. The insulator's edges are medians over 6 cells of the glass alone, which PET-MAD quenched and r²SCAN relaxed. They are from PBE0 with 1/ε∞ of exact exchange, in one snapshot of PET-MAD's zero-point and 300 K vibrations. The channel's edges are HSE06's at r²SCAN's lattice, with the valence edge raised as spin–orbit coupling raises r²SCAN's. The code is our DFT code, but for the channel's lattice and spin–orbit shift and the glass's ε∞, which are VASP's.", "check_against_measurements": {"summary": "This method failed its check, against internal photoemission from one group on 12 channels and photoemission from seven groups on silicon. Between channels, a change in the insulator's conduction edge over the channel's valence edge was 0.68 eV off (root mean square), where 0.5 was allowed and predicting no change gives 0.70. A change of insulator was 0.69 eV off for electrons, against 0.64, and 0.87 for holes, against 0.92. Without silica, both were about twice as far off as predicting no change. Against internal photoemission, the conduction edges of insulators other than silica lay 0.5 eV too low on silicon, on average, and 0.5 eV too high on germanium. Barriers for holes were 0.7 eV too high on average, and Al₂O₃'s and HfO₂'s on silicon 0.9 to 2.3 eV too high. Nine of the alloy channels weren't compared, SiGe among them. The channel's gap, which the barrier for electrons subtracts, is unchecked, as are the density, the permittivity and the bonds.", "properties": {}}, "caveats": ["The potential feels no long-range field, and it sets where the ions near the interface end up, and so the interface's dipole. Melting eight pairs again in r²SCAN moved their mean barriers by up to 0.7 eV, and the standard errors leave that out.", "A stack has a gap if r²SCAN gives it over 0.3 eV at its one k-point. The others are averaged in, and the mean is unsound if they are the majority.", "By our own rule, a cell is partly crystallised if its cations' strongest Bragg peak is over half a perfect crystal's. Glassy ones have 0.15 to 0.4 of it, and some lie between.", "The hybrid's gaps of these glasses can miss those of real films by about 2 eV either way. Silica's is 9.9 eV against a measured 8.9 (Afanas'ev and Stesmans, 2000)."], "this_stack": {"electron_barrier_ev": 1.336, "hole_barrier_ev": 3.114, "r2scan_gap_at_one_k_point_ev": 1.676}, "mean_of_all_stacks": {"electron_barrier_ev": 1.038, "hole_barrier_ev": 3.412, "percent_with_a_gap": 100.0}, "partly_crystallised": false, "strongest_bragg_peak_of_the_cations": 0.169, "mean_atom_of_the_channel_faces": {"bonds_to_insulator_anions": 1.938, "bonds_to_insulator_cations": 0.188, "bonds_along_the_face": 0.0, "share_with_under_four_bonds": 0.062}, "largest_force_left_ev_angstrom": 0.089, "quench_ps": 14.1, "structure_from_learned_potential": {"lattice_angstrom": [[11.336, 0.0, 0.0], [0.0, 11.336, 0.0], [0.0, 0.0, 33.736]], "sites_fractional": [["Ga", 0.0261, 0.0163, 0.4225], ["Ga", 0.236, 0.2162, 0.4212], ["Ga", 0.9712, 0.463, 0.4079], ["Ga", 0.26, 0.7784, 0.4232], ["Ga", 0.4841, 0.9602, 0.4276], ["Ga", 0.7669, 0.289, 0.4208], ["Ga", 0.5212, 0.5137, 0.424], ["Ga", 0.7416, 0.707, 0.4195], ["As", 0.1341, 0.3638, 0.3784], ["As", 0.3855, 0.1149, 0.3821], ["As", 0.1299, 0.8835, 0.377], ["As", 0.3727, 0.6263, 0.3844], ["As", 0.6225, 0.3801, 0.3774], ["As", 0.8737, 0.1273, 0.3835], ["As", 0.6298, 0.864, 0.3831], ["As", 0.8813, 0.6235, 0.3732], ["Ga", 0.9972, 0.2447, 0.3368], ["Ga", 0.2558, 0.0049, 0.3361], ["Ga", 0.0067, 0.7575, 0.3351], ["Ga", 0.2543, 0.5031, 0.3381], ["Ga", 0.4991, 0.2483, 0.3376], ["Ga", 0.7505, 0.9996, 0.3394], ["Ga", 0.4987, 0.7466, 0.3388], ["Ga", 0.7472, 0.4985, 0.3341], ["As", 0.125, 0.125, 0.294], ["As", 0.375, 0.375, 0.294], ["As", 0.125, 0.625, 0.294], ["As", 0.375, 0.875, 0.294], ["As", 0.625, 0.125, 0.294], ["As", 0.875, 0.375, 0.294], ["As", 0.625, 0.625, 0.294], ["As", 0.875, 0.875, 0.294], ["Ga", 0.0, 0.0, 0.252], ["Ga", 0.25, 0.25, 0.252], ["Ga", 0.0, 0.5, 0.252], ["Ga", 0.25, 0.75, 0.252], ["Ga", 0.5, 0.0, 0.252], ["Ga", 0.75, 0.25, 0.252], ["Ga", 0.5, 0.5, 0.252], ["Ga", 0.75, 0.75, 0.252], ["As", 0.125, 0.375, 0.21], ["As", 0.375, 0.125, 0.21], ["As", 0.125, 0.875, 0.21], ["As", 0.375, 0.625, 0.21], ["As", 0.625, 0.375, 0.21], ["As", 0.875, 0.125, 0.21], ["As", 0.625, 0.875, 0.21], ["As", 0.875, 0.625, 0.21], ["Ga", 0.0, 0.25, 0.168], ["Ga", 0.25, 0.0, 0.168], ["Ga", 0.0, 0.75, 0.168], ["Ga", 0.25, 0.5, 0.168], ["Ga", 0.5, 0.25, 0.168], ["Ga", 0.75, 0.0, 0.168], ["Ga", 0.5, 0.75, 0.168], ["Ga", 0.75, 0.5, 0.168], ["As", 0.125, 0.125, 0.126], ["As", 0.375, 0.375, 0.126], ["As", 0.125, 0.625, 0.126], ["As", 0.375, 0.875, 0.126], ["As", 0.625, 0.125, 0.126], ["As", 0.875, 0.375, 0.126], ["As", 0.625, 0.625, 0.126], ["As", 0.875, 0.875, 0.126], ["Ga", 0.9933, 0.0056, 0.0846], ["Ga", 0.2473, 0.2566, 0.0845], ["Ga", 0.9975, 0.5042, 0.0849], ["Ga", 0.2496, 0.7501, 0.0821], ["Ga", 0.502, 0.9998, 0.0842], ["Ga", 0.7485, 0.2521, 0.0827], ["Ga", 0.4969, 0.5004, 0.0826], ["Ga", 0.749, 0.7531, 0.0832], ["As", 0.1275, 0.3887, 0.0429], ["As", 0.381, 0.1364, 0.045], ["As", 0.1124, 0.8792, 0.0435], ["As", 0.3755, 0.6228, 0.0384], ["As", 0.6141, 0.37, 0.0401], ["As", 0.8859, 0.1383, 0.0404], ["As", 0.6311, 0.8814, 0.039], ["As", 0.876, 0.63, 0.0417], ["Ga", 0.9899, 0.2931, 0.9983], ["Ga", 0.2536, 0.0039, 0.0104], ["Ga", 0.0195, 0.7347, 0.999], ["Ga", 0.2297, 0.5196, 0.9947], ["Ga", 0.5175, 0.2228, 0.9941], ["Ga", 0.7473, 0.0287, 0.0003], ["Ga", 0.4783, 0.7772, 0.001], ["Ga", 0.7588, 0.4861, 0.0057], ["O", 0.6416, 0.6043, 0.4454], ["O", 0.0729, 0.0708, 0.535], ["O", 0.1336, 0.6395, 0.9761], ["O", 0.0263, 0.3486, 0.8601], ["O", 0.067, 0.7637, 0.6458], ["O", 0.1216, 0.1252, 0.4468], ["Nb", 0.6829, 0.781, 0.6477], ["O", 0.7012, 0.6657, 0.687], ["O", 0.1272, 0.4551, 0.5762], ["O", 0.2335, 0.7992, 0.7188], ["O", 0.7801, 0.8976, 0.6641], ["O", 0.9784, 0.7334, 0.8737], ["O", 0.715, 0.531, 0.954], ["O", 0.5755, 0.5867, 0.6207], ["O", 0.8154, 0.2846, 0.9111], ["O", 0.1768, 0.5323, 0.8903], ["O", 0.6039, 0.3542, 0.8064], ["Mg", 0.2463, 0.2031, 0.8381], ["O", 0.7628, 0.9615, 0.528], ["Nb", 0.097, 0.8668, 0.6909], ["O", 0.2293, 0.6187, 0.6303], ["O", 0.5796, 0.0179, 0.4687], ["O", 0.7949, 0.2783, 0.733], ["Nb", 0.0513, 0.0039, 0.7907], ["O", 0.4763, 0.7944, 0.9464], ["O", 0.0173, 0.981, 0.8926], ["Nb", 0.5808, 0.1866, 0.8216], ["O", 0.1572, 0.1835, 0.6112], ["O", 0.2318, 0.8238, 0.9069], ["O", 0.2697, 0.4311, 0.951], ["Nb", 0.7415, 0.0324, 0.5805], ["Mg", 0.1439, 0.203, 0.5015], ["Mg", 0.7477, 0.8568, 0.8182], ["Mg", 0.9505, 0.7779, 0.594], ["O", 0.0264, 0.3324, 0.5106], ["O", 0.8175, 0.4911, 0.5385], ["O", 0.7023, 0.8497, 0.7589], ["O", 0.9646, 0.8325, 0.7188], ["O", 0.8858, 0.3796, 0.7999], ["Nb", 0.5891, 0.9842, 0.7559], ["Mg", 0.8221, 0.934, 0.7189], ["Nb", 0.3483, 0.8999, 0.9352], ["O", 0.886, 0.0462, 0.7578], ["O", 0.5646, 0.1639, 0.7652], ["Mg", 0.2403, 0.3412, 0.7465], ["O", 0.3563, 0.829, 0.8236], ["O", 0.1234, 0.9941, 0.7446], ["O", 0.7851, 0.4754, 0.868], ["O", 0.9617, 0.7813, 0.95], ["O", 0.6131, 0.6251, 0.5394], ["O", 0.7338, 0.4987, 0.7435], ["O", 0.9238, 0.8913, 0.8108], ["O", 0.7769, 0.7349, 0.603], ["O", 0.401, 0.4201, 0.8528], ["O", 0.3579, 0.613, 0.7953], ["Mg", 0.6288, 0.3435, 0.7439], ["Nb", 0.9808, 0.7277, 0.8198], ["O", 0.207, 0.3407, 0.8045], ["O", 0.0601, 0.5753, 0.8078], ["Mg", 0.7382, 0.5054, 0.808], ["O", 0.28, 0.2776, 0.4693], ["O", 0.983, 0.9175, 0.4668], ["O", 0.0207, 0.5866, 0.5099], ["O", 0.5733, 0.5827, 0.8111], ["Nb", 0.074, 0.5448, 0.6365], ["O", 0.7615, 0.4318, 0.637], ["O", 0.9821, 0.5383, 0.6803], ["O", 0.548, 0.366, 0.6905], ["Nb", 0.8424, 0.2897, 0.6305], ["Mg", 0.5967, 0.9564, 0.8723], ["O", 0.4343, 0.9898, 0.8986], ["Nb", 0.2237, 0.325, 0.5959], ["O", 0.2349, 0.2691, 0.8929], ["O", 0.9094, 0.9909, 0.5838], ["O", 0.4114, 0.473, 0.5544], ["O", 0.1252, 0.8174, 0.8054], ["O", 0.0818, 0.0152, 0.6637], ["O", 0.8225, 0.0073, 0.9504], ["O", 0.433, 0.2396, 0.9493], ["O", 0.8295, 0.676, 0.8005], ["Nb", 0.0552, 0.4108, 0.8012], ["O", 0.2901, 0.8792, 0.6471], ["Nb", 0.9815, 0.4486, 0.5422], ["Mg", 0.7744, 0.5651, 0.5907], ["Mg", 0.7285, 0.1449, 0.9247], ["O", 0.0635, 0.3933, 0.7458], ["O", 0.7707, 0.1896, 0.8216], ["Mg", 0.3467, 0.5044, 0.9007], ["O", 0.1326, 0.7307, 0.4552], ["O", 0.7717, 0.9103, 0.8778], ["O", 0.2625, 0.2873, 0.5435], ["Mg", 0.6121, 0.0219, 0.6588], ["Nb", 0.3446, 0.4077, 0.5008], ["O", 0.4764, 0.1267, 0.664], ["O", 0.3654, 0.8732, 0.4475], ["O", 0.2708, 0.2479, 0.6989], ["Nb", 0.4671, 0.711, 0.8369], ["O", 0.6424, 0.1325, 0.9761], ["Nb", 0.9431, 0.9885, 0.5176], ["O", 0.2586, 0.0463, 0.9566], ["O", 0.9264, 0.3196, 0.586], ["O", 0.2519, 0.5216, 0.4893], ["O", 0.9786, 0.5006, 0.9246], ["Nb", 0.4449, 0.4671, 0.8039], ["O", 0.8621, 0.3789, 0.9827], ["O", 0.9637, 0.8142, 0.533], ["Nb", 0.491, 0.6047, 0.573], ["O", 0.5387, 0.8501, 0.6659], ["O", 0.8409, 0.6999, 0.466], ["Nb", 0.8214, 0.4498, 0.9215], ["Mg", 0.2174, 0.8916, 0.8522], ["Mg", 0.1123, 0.1971, 0.6695], ["O", 0.4067, 0.3839, 0.7577], ["O", 0.9477, 0.2706, 0.6712], ["Nb", 0.1171, 0.3861, 0.9062], ["Mg", 0.0842, 0.0267, 0.5981], ["Mg", 0.9006, 0.4233, 0.7169], ["O", 0.6724, 0.0374, 0.7126], ["O", 0.1368, 0.8628, 0.5817], ["Mg", 0.3869, 0.8599, 0.6938], ["O", 0.6159, 0.139, 0.88], ["O", 0.6184, 0.0088, 0.8139], ["Mg", 0.2594, 0.23, 0.9506], ["Mg", 0.0798, 0.6619, 0.9185], ["O", 0.346, 0.877, 0.996], ["O", 0.4231, 0.6483, 0.8832], ["O", 0.6821, 0.2456, 0.4655], ["O", 0.0205, 0.1849, 0.7941], ["O", 0.373, 0.3318, 0.6241], ["Nb", 0.2444, 0.7761, 0.6098], ["O", 0.5996, 0.8001, 0.8458], ["O", 0.8645, 0.4036, 0.441], ["Mg", 0.7248, 0.5736, 0.4961], ["O", 0.8643, 0.1106, 0.4883], ["O", 0.1746, 0.0443, 0.8273], ["O", 0.384, 0.7347, 0.5783], ["Mg", 0.4513, 0.1664, 0.8981], ["O", 0.9595, 0.5873, 0.5967], ["Mg", 0.7433, 0.6738, 0.7443], ["Nb", 0.4197, 0.2705, 0.6733], ["Mg", 0.8529, 0.3103, 0.8545], ["O", 0.0825, 0.2805, 0.9531], ["Nb", 0.8612, 0.1998, 0.7751], ["Nb", 0.9007, 0.9016, 0.9129], ["Nb", 0.6913, 0.1091, 0.4942], ["Mg", 0.2703, 0.7657, 0.7754], ["O", 0.4473, 0.9201, 0.7441], ["O", 0.7459, 0.1496, 0.6254], ["O", 0.6326, 0.9433, 0.604], ["O", 0.6598, 0.151, 0.5477], ["O", 0.4246, 0.1828, 0.8386], ["O", 0.1427, 0.393, 0.6462], ["Mg", 0.6409, 0.5068, 0.6716], ["O", 0.4788, 0.4366, 0.4699], ["Nb", 0.996, 0.7301, 0.485]]}, "structure_after_r2scan": {"lattice_angstrom": [[11.336, 0.0, 0.0], [0.0, 11.336, 0.0], [0.0, 0.0, 33.736]], "sites_fractional": [["Ga", 0.022, 0.0109, 0.4228], ["Ga", 0.2287, 0.2168, 0.4189], ["Ga", 0.9715, 0.4639, 0.4074], ["Ga", 0.2531, 0.77, 0.422], ["Ga", 0.4774, 0.9559, 0.4267], ["Ga", 0.7674, 0.2827, 0.4197], ["Ga", 0.518, 0.5096, 0.4242], ["Ga", 0.7384, 0.7042, 0.4198], ["As", 0.1304, 0.364, 0.3764], ["As", 0.3827, 0.1142, 0.3822], ["As", 0.1271, 0.8813, 0.3766], ["As", 0.3709, 0.6221, 0.384], ["As", 0.6212, 0.3773, 0.3775], ["As", 0.8722, 0.1226, 0.3829], ["As", 0.6275, 0.8619, 0.3832], ["As", 0.8789, 0.6237, 0.3732], ["Ga", 0.9942, 0.2423, 0.3364], ["Ga", 0.2545, 0.0036, 0.3362], ["Ga", 0.005, 0.7561, 0.335], ["Ga", 0.2532, 0.5018, 0.3373], ["Ga", 0.4976, 0.2468, 0.3375], ["Ga", 0.748, 0.9972, 0.3392], ["Ga", 0.4971, 0.7447, 0.3389], ["Ga", 0.7455, 0.4967, 0.3344], ["As", 0.125, 0.125, 0.294], ["As", 0.375, 0.375, 0.294], ["As", 0.125, 0.625, 0.294], ["As", 0.375, 0.875, 0.294], ["As", 0.625, 0.125, 0.294], ["As", 0.875, 0.375, 0.294], ["As", 0.625, 0.625, 0.294], ["As", 0.875, 0.875, 0.294], ["Ga", 0.0, 0.0, 0.252], ["Ga", 0.25, 0.25, 0.252], ["Ga", 0.0, 0.5, 0.252], ["Ga", 0.25, 0.75, 0.252], ["Ga", 0.5, 0.0, 0.252], ["Ga", 0.75, 0.25, 0.252], ["Ga", 0.5, 0.5, 0.252], ["Ga", 0.75, 0.75, 0.252], ["As", 0.125, 0.375, 0.21], ["As", 0.375, 0.125, 0.21], ["As", 0.125, 0.875, 0.21], ["As", 0.375, 0.625, 0.21], ["As", 0.625, 0.375, 0.21], ["As", 0.875, 0.125, 0.21], ["As", 0.625, 0.875, 0.21], ["As", 0.875, 0.625, 0.21], ["Ga", 0.0, 0.25, 0.168], ["Ga", 0.25, 0.0, 0.168], ["Ga", 0.0, 0.75, 0.168], ["Ga", 0.25, 0.5, 0.168], ["Ga", 0.5, 0.25, 0.168], ["Ga", 0.75, 0.0, 0.168], ["Ga", 0.5, 0.75, 0.168], ["Ga", 0.75, 0.5, 0.168], ["As", 0.125, 0.125, 0.126], ["As", 0.375, 0.375, 0.126], ["As", 0.125, 0.625, 0.126], ["As", 0.375, 0.875, 0.126], ["As", 0.625, 0.125, 0.126], ["As", 0.875, 0.375, 0.126], ["As", 0.625, 0.625, 0.126], ["As", 0.875, 0.875, 0.126], ["Ga", 0.9958, 0.0028, 0.0839], ["Ga", 0.2474, 0.2565, 0.0844], ["Ga", 0.9985, 0.5034, 0.0844], ["Ga", 0.2489, 0.7496, 0.0821], ["Ga", 0.5024, 0.9989, 0.0835], ["Ga", 0.7494, 0.251, 0.0825], ["Ga", 0.4977, 0.4987, 0.0829], ["Ga", 0.7507, 0.752, 0.083], ["As", 0.1279, 0.3869, 0.0419], ["As", 0.3796, 0.1358, 0.044], ["As", 0.1136, 0.876, 0.0412], ["As", 0.3725, 0.6181, 0.039], ["As", 0.6142, 0.3679, 0.0397], ["As", 0.8872, 0.1367, 0.0397], ["As", 0.6323, 0.8786, 0.0382], ["As", 0.877, 0.6285, 0.0405], ["Ga", 0.9906, 0.2904, 0.9972], ["Ga", 0.2558, 0.0014, 0.0083], ["Ga", 0.0213, 0.7288, 0.9967], ["Ga", 0.2311, 0.5155, 0.9931], ["Ga", 0.517, 0.2204, 0.9938], ["Ga", 0.7481, 0.0273, 0.9999], ["Ga", 0.4782, 0.7686, 0.0026], ["Ga", 0.7593, 0.4834, 0.0052], ["O", 0.6375, 0.6018, 0.445], ["O", 0.0565, 0.0749, 0.5325], ["O", 0.1375, 0.6371, 0.974], ["O", 0.0283, 0.3468, 0.8581], ["O", 0.0624, 0.7997, 0.6375], ["O", 0.1173, 0.1236, 0.4448], ["Nb", 0.6723, 0.7716, 0.6497], ["O", 0.6784, 0.6622, 0.6906], ["O", 0.1174, 0.4352, 0.5766], ["O", 0.2354, 0.823, 0.7125], ["O", 0.7701, 0.8879, 0.6669], ["O", 0.0021, 0.7199, 0.8669], ["O", 0.7162, 0.528, 0.9532], ["O", 0.5737, 0.568, 0.6202], ["O", 0.8217, 0.2807, 0.9106], ["O", 0.1814, 0.5278, 0.8876], ["O", 0.6021, 0.3512, 0.8048], ["Mg", 0.2474, 0.1965, 0.8378], ["O", 0.7564, 0.9551, 0.5278], ["Nb", 0.0957, 0.8833, 0.6871], ["O", 0.2045, 0.6257, 0.6302], ["O", 0.5723, 0.0133, 0.468], ["O", 0.7959, 0.2651, 0.7313], ["Nb", 0.0504, 0.9963, 0.7887], ["O", 0.4665, 0.7682, 0.9476], ["O", 0.0248, 0.9638, 0.8882], ["Nb", 0.58, 0.184, 0.8229], ["O", 0.1602, 0.1782, 0.6059], ["O", 0.2307, 0.8116, 0.9071], ["O", 0.2708, 0.4285, 0.9488], ["Nb", 0.7365, 0.0282, 0.5803], ["Mg", 0.1294, 0.2061, 0.4988], ["Mg", 0.7563, 0.828, 0.8188], ["Mg", 0.9358, 0.7628, 0.5944], ["O", 0.0095, 0.3315, 0.5098], ["O", 0.8043, 0.4912, 0.5399], ["O", 0.6915, 0.8382, 0.7615], ["O", 0.9687, 0.8371, 0.7157], ["O", 0.8822, 0.3745, 0.7979], ["Nb", 0.5824, 0.975, 0.759], ["Mg", 0.8159, 0.916, 0.7227], ["Nb", 0.3521, 0.8846, 0.9352], ["O", 0.8829, 0.0374, 0.7587], ["O", 0.5573, 0.1572, 0.7665], ["Mg", 0.2417, 0.3364, 0.7441], ["O", 0.3524, 0.837, 0.8263], ["O", 0.1218, 0.0033, 0.7423], ["O", 0.7836, 0.468, 0.8679], ["O", 0.9641, 0.7745, 0.9466], ["O", 0.5846, 0.6127, 0.537], ["O", 0.7193, 0.4811, 0.7359], ["O", 0.9254, 0.8766, 0.8065], ["O", 0.7675, 0.7204, 0.6054], ["O", 0.4016, 0.4263, 0.8463], ["O", 0.3719, 0.6263, 0.7906], ["Mg", 0.628, 0.3244, 0.7429], ["Nb", 0.9923, 0.7155, 0.8138], ["O", 0.2063, 0.3264, 0.8014], ["O", 0.0663, 0.5627, 0.8007], ["Mg", 0.7435, 0.4962, 0.8101], ["O", 0.2632, 0.291, 0.4656], ["O", 0.9861, 0.9077, 0.467], ["O", 0.0138, 0.5815, 0.5115], ["O", 0.5884, 0.5892, 0.8012], ["Nb", 0.0776, 0.5213, 0.6336], ["O", 0.7583, 0.4238, 0.6412], ["O", 0.9883, 0.524, 0.678], ["O", 0.5471, 0.3359, 0.6893], ["Nb", 0.8331, 0.2807, 0.6317], ["Mg", 0.6064, 0.9471, 0.8721], ["O", 0.4484, 0.9719, 0.9009], ["Nb", 0.2357, 0.3133, 0.5918], ["O", 0.2329, 0.266, 0.8914], ["O", 0.9041, 0.9878, 0.5831], ["O", 0.3878, 0.4548, 0.5592], ["O", 0.1307, 0.8173, 0.7995], ["O", 0.0799, 0.0326, 0.6618], ["O", 0.8268, 0.0088, 0.9489], ["O", 0.4339, 0.2348, 0.9482], ["O", 0.8327, 0.6627, 0.7994], ["Nb", 0.0556, 0.397, 0.7989], ["O", 0.2877, 0.8987, 0.6413], ["Nb", 0.9682, 0.4451, 0.543], ["Mg", 0.7662, 0.5503, 0.5955], ["Mg", 0.7307, 0.1469, 0.9256], ["O", 0.0604, 0.3756, 0.7434], ["O", 0.7671, 0.1866, 0.8218], ["Mg", 0.351, 0.4985, 0.8974], ["O", 0.1215, 0.715, 0.4515], ["O", 0.7799, 0.8905, 0.877], ["O", 0.2534, 0.2752, 0.5387], ["Mg", 0.6234, 0.0138, 0.6606], ["Nb", 0.3361, 0.4076, 0.5001], ["O", 0.4652, 0.0858, 0.6713], ["O", 0.3596, 0.8658, 0.4454], ["O", 0.274, 0.2362, 0.6987], ["Nb", 0.4617, 0.7157, 0.834], ["O", 0.6428, 0.1302, 0.9758], ["Nb", 0.9352, 0.9799, 0.5172], ["O", 0.2634, 0.0376, 0.9538], ["O", 0.906, 0.3124, 0.5854], ["O", 0.2524, 0.5304, 0.4914], ["O", 0.9813, 0.4972, 0.9231], ["Nb", 0.4538, 0.474, 0.7987], ["O", 0.8624, 0.3764, 0.9816], ["O", 0.9599, 0.8083, 0.5339], ["Nb", 0.4778, 0.5876, 0.5752], ["O", 0.5316, 0.8469, 0.6647], ["O", 0.8368, 0.6962, 0.4667], ["Nb", 0.824, 0.4464, 0.9217], ["Mg", 0.1993, 0.8858, 0.8539], ["Mg", 0.116, 0.2067, 0.6659], ["O", 0.4039, 0.3932, 0.7542], ["O", 0.9486, 0.2697, 0.6689], ["Nb", 0.1189, 0.3849, 0.9052], ["Mg", 0.0813, 0.0228, 0.5964], ["Mg", 0.8981, 0.4137, 0.7145], ["O", 0.6686, 0.0272, 0.7166], ["O", 0.1599, 0.8769, 0.5724], ["Mg", 0.3859, 0.9041, 0.6886], ["O", 0.6207, 0.1317, 0.8806], ["O", 0.6133, 0.0073, 0.8151], ["Mg", 0.26, 0.2247, 0.9493], ["Mg", 0.0951, 0.6644, 0.9157], ["O", 0.3569, 0.8797, 0.9957], ["O", 0.4268, 0.643, 0.8793], ["O", 0.6816, 0.2371, 0.4639], ["O", 0.0149, 0.1797, 0.7948], ["O", 0.3845, 0.2889, 0.6217], ["Nb", 0.2369, 0.7874, 0.6078], ["O", 0.6007, 0.7954, 0.8432], ["O", 0.8647, 0.3978, 0.4384], ["Mg", 0.7112, 0.5751, 0.498], ["O", 0.8558, 0.0909, 0.4825], ["O", 0.1721, 0.0392, 0.8255], ["O", 0.3777, 0.7193, 0.5822], ["Mg", 0.457, 0.1466, 0.9003], ["O", 0.9549, 0.5749, 0.5963], ["Mg", 0.6984, 0.6541, 0.7505], ["Nb", 0.4208, 0.2402, 0.6728], ["Mg", 0.8565, 0.3061, 0.854], ["O", 0.0841, 0.2782, 0.9521], ["Nb", 0.8585, 0.1917, 0.775], ["Nb", 0.9046, 0.8997, 0.9131], ["Nb", 0.6863, 0.1017, 0.4931], ["Mg", 0.2886, 0.8045, 0.7696], ["O", 0.4375, 0.9106, 0.7465], ["O", 0.7359, 0.1391, 0.628], ["O", 0.6331, 0.9334, 0.6036], ["O", 0.6582, 0.1465, 0.5472], ["O", 0.4254, 0.1768, 0.8416], ["O", 0.1636, 0.3778, 0.645], ["Mg", 0.6409, 0.4931, 0.6785], ["O", 0.4726, 0.4334, 0.47], ["Nb", 0.9927, 0.7238, 0.4848]]}, "definitions": "The barrier for holes is the channel's valence edge less the insulator's, and that for electrons is the insulator's conduction edge less the channel's. By our own rule, the glass's valence edge passes over one filled level for every 20 anions, which in oxides usually puts it 0.2 to 0.7 eV under the highest, and with nitrogen can put it further. Its conduction edge passes over up to as many empty levels that are spread over fewer than ten atoms.", "run_times": ["r²SCAN and HSE06 on the channel's crystal in our DFT code (8 atoms): 46 s on 16 vCPUs (Intel Xeon).", "melt, quench and vibrations of the glass with PET-MAD, 6 runs (110 atoms): 2,274 to 3,875 s each on 4 vCPUs (AMD EPYC).", "r²SCAN relaxation of the glass in our DFT code, 6 runs (110 atoms): 249 to 923 s each on 16 vCPUs (AMD EPYC, Intel Xeon).", "levels of the glass in our DFT code, once with HSE06 and twice with dielectric-dependent PBE0, 6 runs (110 atoms): 264 to 522 s each on 16 vCPUs (AMD EPYC, Intel Xeon).", "melt and quench of the insulator on the channel with PET-MAD, 10 runs (243 atoms): 512 to 2,111 s each on 16 vCPUs (AMD EPYC, Intel Xeon).", "r²SCAN relaxation of the stack in our DFT code, 10 runs (243 atoms): 251 to 1,042 s each on 16 vCPUs (AMD EPYC, Intel Xeon)."]}